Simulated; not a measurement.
{"formula": "FePdBr4", "space_group": "I-4", "property": "refractive index and optical absorption", "method": {"name": "r²SCAN+U+rVV10 by independent particles, moved to HSE06's gap, without excitons, local fields, phonons or spin–orbit coupling", "program": "dft", "known_error": "We have no test on magnets, and in our tests on 54 other crystals with direct gaps over 1.2 eV, it missed the refractive index measured below the gap by 3% on average."}, "notes": ["In a magnet one shift for all transitions is crude, and those within an ion's own shell, which colour many such crystals, are missing.", "The onsets share the error of HSE06's gap. In our tests on 44 magnetic insulators of 3d metals, HSE06 missed the measured gap, mostly an edge of absorption, by 0.7 eV on average, and was usually too wide.", "The remaining notes are on the crystal's structure and ground state.", "In our tests on five chlorides and bromides, the gap in r²SCAN with a U was up to 1.5 eV too narrow.", "r²SCAN+U+rVV10 can choose the wrong magnetic order, or give one to a crystal that really has none."], "structure": {"cell": {"a": 7.014, "c": 6.852}, "sites": [["Fe", "2a", 0, 0, 0], ["Pd", "2c", 0, 0.5, 0.25], ["Br", "8g", 0.1743, 0.1962, 0.2428]], "relaxed_in": "r²SCAN+U+rVV10 (U = 2.5 eV on Fe)", "starting_structure": "a calculated one from the Alexandria database"}, "values": {"refractive_index_at_long_wavelengths": 2.2, "electronic_permittivity": 4.85, "refractive_index_at_589_nm": 2.46, "refractive_index_at_589_nm_by_polarisation": {"across c": 2.65, "along c": 2.03}, "birefringence_at_long_wavelengths": 0.4, "birefringence_at_589_nm": 0.624, "abbe_number": null, "onset_of_direct_absorption_at_1_per_μm_eV": 2.46, "onset_above_band_gap_eV": 0.12, "onset_of_direct_absorption_at_10_per_μm_eV": 2.55, "direct_absorption_at_589_nm_per_μm": 0, "efficiency_of_an_ideal_solar_cell_0.5_μm_thick_by_direct_absorption_percent": 13.0}, "ground_state": {"method": "r²SCAN+U+rVV10", "program": "dft", "energy_above_hull_meV_per_atom": 92, "magnetic_order": "antiferromagnetic"}, "notes_on_the_results": {"notes": ["Every transition is moved up by 0.78 eV, which makes the least direct gap 2.34 eV, as in HSE06. That is also its band gap.", "The transition across r²SCAN+U+rVV10's least direct gap is forbidden or nearly so: its Kane energy 2|p|²/m is under 0.01 eV. The first transition at that point whose mean Kane energy is 1 eV or more lies 1.75 eV higher.", "Up to 9 eV, the mean ε₂, smoothed by 0.1 eV, has peaks of 4.1 at 2.8 eV, 4.9 at 4.1 eV, 3.9 at 5.1 eV and 3.4 at 7.3 eV.", "The mean index rises by 0.6735 from 656 to 486 nm, for an Abbe number of 2.2, which doesn't count, since the crystal absorbs at or near those wavelengths.", "Sunlight (AM1.5G) offers 8.3 mA/cm² above the band gap of 2.34 eV, of which a film 500 nm thick on a mirror, with no reflection at its front, absorbs 6.9. With only the radiative loss of a perfect absorber with that gap, a film's efficiency would be 13.0%."]}, "run_times": {"this_property": ["HSE06 single point with band energies (12 atoms, 3×3×3 k-mesh, bands at 5 k-points, spin-polarised): 62 s on 16 vCPUs (Intel Xeon).", "r²SCAN+U+rVV10 single point with independent-particle optics (12 atoms, 108 k-points, 143 bands, k·p interpolation between the k-points, spin-polarised): 51 s on 16 vCPUs (Intel Xeon).", "r²SCAN+U+rVV10 single point with independent-particle optics (12 atoms, 108 k-points, 1 k-point for the optics, 43 empty bands, spin-polarised): 30 s on 16 vCPUs (Intel Xeon).", "Together these used 38 vCPU-minutes."]}}